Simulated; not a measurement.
{"formula": "La2NiZn7", "space_group": "P-4m2", "property": "relaxed structure and formation energy", "method": {"name": "r²SCAN", "program": "dft", "known_error": "On alloys and other crystals with few anions or none in our tests, it missed measured formation enthalpies by 0.05 eV per atom and volumes by 1.5% on average. Its competing phases and elements may have used any of our builds. Put on one zero, their energies agreed within 0.13 meV per atom in nine of ten, but about one magnetic run in fifty ended in another state."}, "notes": ["A learned potential took the relaxation's first steps, and DFT finished it. No distortion of lower symmetry was looked for, except any that an order of spins or orbitals brings, so the crystal may be unstable against one.", "The hull is built from a list of measured and predicted phases of these elements, in the same method. Most of those were relaxed by a learned potential and then loosely by DFT, which in a few left the potential's cell as it was.", "In our tests the cohesive energies of 22 transition metals missed by 0.4 eV per atom on average, and a compound carries its elements' errors in proportion.", "The states at the Fermi level are averaged over about 0.1 eV.", "A label such as Zn1 counts that element's sites, in the structure's order.", "The formation energy is relative to double hcp La, ferromagnetic fcc Ni and hcp Zn.", "Our list of phases has no other structure of this formula, so none was compared."], "structure": {"cell": {"a": 4.365, "c": 9.859}, "sites": [["La", "2g", 0, 0.5, 0.2386], ["Ni", "1a", 0, 0, 0], ["Zn", "1b", 0.5, 0.5, 0], ["Zn", "1c", 0.5, 0.5, 0.5], ["Zn", "1d", 0, 0, 0.5], ["Zn", "2g", 0, 0.5, 0.6311], ["Zn", "2g", 0, 0.5, 0.8831]], "relaxed_in": "r²SCAN", "before_relaxation": {"source": "a calculated one from the Alexandria database", "space_group": "P-4m2", "cell": {"a": 4.389, "c": 10.048}, "sites": [["La", "2g", 0, 0.5, 0.2379], ["Ni", "1a", 0, 0, 0], ["Zn", "1b", 0.5, 0.5, 0], ["Zn", "1c", 0.5, 0.5, 0.5], ["Zn", "1d", 0, 0, 0.5], ["Zn", "2g", 0, 0.5, 0.6327], ["Zn", "2g", 0, 0.5, 0.8818]]}}, "values": {"formation_energy_eV_per_atom": -0.326, "energy_above_hull_meV_per_atom": 50, "cohesive_energy_eV_per_atom": 2.61, "band_gap_eV": 0.0, "states_at_fermi_level_per_eV_per_atom": 0.67, "unenhanced_sommerfeld_coefficient_mJ_per_K2_per_mol_of_atoms": 1.57, "density_g_per_cm3": 7.02, "volume_Å3_per_atom": 18.79, "magnetic_order": "none", "dimensions_of_bonding": 3, "is_polar": false, "nearest_neighbours_Å": {"Ni–Zn": 2.47, "Zn–Zn": 2.47, "La–Ni": 3.21}, "neighbours": {"La": "2 Ni at 3.21 Å and 15 Zn at 3.21 to 3.50 Å", "Ni": "4 Zn at 2.47 Å and 4 La at 3.21 Å [4 more Zn at 3.09 Å]", "Zn1": "4 Zn at 2.47 Å, 4 Ni at 3.09 Å and 4 La at 3.21 Å", "Zn2 and Zn3": "8 Zn (4 at 2.54 and 4 at 3.09 Å) and 4 La at 3.38 Å", "Zn4": "5 Zn (1 at 2.49 and 4 at 2.54 Å) and 4 La at 3.34 Å", "Zn5": "2 Ni at 2.47 Å, 3 Zn (2 at 2.47 and 1 at 2.49 Å) and 5 La (4 at 3.31 and 1 at 3.50 Å)"}, "lowest_mixture_of_other_formulas": [{"formula": "LaZn4", "space_group": "Cmcm", "share_of_atoms": 0.667, "formation_energy_eV_per_atom": -0.372, "structure_is_from": "the Materials Project"}, {"formula": "LaNi2Zn3", "space_group": "P6/mmm", "share_of_atoms": 0.2, "formation_energy_eV_per_atom": -0.367, "structure_is_by_analogy": true}, {"formula": "LaNiZn2", "space_group": "Cmcm", "share_of_atoms": 0.133, "formation_energy_eV_per_atom": -0.406, "structure_is_by_analogy": true}], "energy_above_that_mixture_meV_per_atom": 50}, "notes_on_the_results": {"notes": ["No lower state came from starting with parallel or opposed spins."]}, "run_times": {"relaxation_and_ground_state": ["The learned potential PET-OMat, first guess at the structure, which DFT may not use (10 atoms): 8 s on 4 vCPUs (AMD EPYC).", "r²SCAN single point, 9 runs (10 atoms): from 12 s (192 k-points, light settings) to 37 s (192 k-points, spin-polarised, light settings) on 4 vCPUs (AMD EPYC), summing to 3.5 min.", "r²SCAN single point, 3 runs (20 atoms, spin-polarised, light settings): from 13 s (98 k-points) to 21 s (128 k-points) on 16 vCPUs (AMD EPYC), summing to 48 s.", "r²SCAN relaxation (10 atoms, 196 k-points, 7 steps): 37 s on 4 vCPUs (AMD EPYC).", "r²SCAN relaxation (10 atoms, 486 k-points, 5 steps): 16 s on 16 vCPUs (AMD EPYC).", "r²SCAN single point with band energies (10 atoms, 256 k-points, bands at 126 k-points): 13 s on 16 vCPUs (AMD EPYC).", "Together these used 37 vCPU-minutes."]}}